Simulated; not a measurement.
{"formula": "Mg2ZnWN4", "space_group": "I-42m", "property": "Seebeck coefficient against doping and temperature", "of": {"carriers": "electrons"}, "method": {"name": "Boltzmann equation at a constant relaxation time, on r²SCAN's bands with spin–orbit coupling", "program": "The DFT code and BoltzTraP2 26.3.1", "known_error": "In our only tests with gaps over 1 eV in r²SCAN, on three oxides and TiCoSb, whose gaps reach 2.2 eV, it fell short of all 14 measured coefficients, typically by a third."}, "notes": ["BoltzTraP2 interpolated the bands from 194 k-points that symmetry leaves distinct, and misses further points near the edges by about 1 meV.", "Each mass is that of one parabolic band with as many electrons and the same conductivity or Seebeck coefficient.", "The values without an axis are for grains of all orientations side by side.", "While one sign of carrier conducts, the coefficient depends on how the relaxation time changes with energy, and not on its length. The second set of values has scattering in proportion to the density of states, which in doped crystals missed measurements by more, nearly always falling short, and sometimes had the wrong sign.", "The highest power factor is sought among the dopings of 10¹⁷ to 10²¹ per cm³ that give the coefficient the carriers' own sign, and leave the Fermi level within 0.5 eV of the gap.", "Doping only moves the Fermi level in the static crystal's bands, which is crude at 10²¹ per cm³. Phonon drag and polarons are left out, and whether the crystal can be so doped or so heated isn't calculated.", "The remaining notes are on the crystal's structure and ground state.", "The gap in r²SCAN is typically 20 to 30% too narrow, by our tests."], "values": {"net_doping_per_cm3": [1e+18, 1e+19, 1e+20, 1e+21], "seebeck_coefficient_microvolt_per_K": {"300 K": [-471, -275, -103, -24], "600 K": [-555, -358, -171, -47], "900 K": [-606, -408, -216, -69]}, "seebeck_coefficient_with_scattering_by_density_of_states_microvolt_per_K": {"300 K": [-430, -236, -75, -5], "600 K": [-512, -315, -132, -19], "900 K": [-560, -362, -172, -36]}, "seebeck_coefficient_by_axis_microvolt_per_K": {"a": {"300 K": [-471, -275, -103, -25], "600 K": [-555, -358, -170, -49], "900 K": [-606, -408, -216, -72]}, "c": {"300 K": [-476, -282, -112, -8], "600 K": [-566, -369, -180, -13], "900 K": [-610, -412, -217, -21]}}, "conductivity_over_relaxation_time_1e18_per_ohm_m_s": {"300 K": [0.049, 0.49, 4.9, 41], "600 K": [0.048, 0.48, 4.8, 40], "900 K": [0.047, 0.47, 4.6, 39]}, "conductivity_over_relaxation_time_by_axis_1e18_per_ohm_m_s": {"a": {"300 K": [0.069, 0.7, 6.9, 57], "600 K": [0.069, 0.69, 6.8, 57], "900 K": [0.066, 0.66, 6.5, 56]}, "c": {"300 K": [0.0074, 0.074, 0.8, 7.2], "600 K": [0.0079, 0.079, 0.82, 6.4], "900 K": [0.008, 0.08, 0.8, 5.7]}}, "fermi_level_above_the_conduction_band_bottom_eV": {"300 K": [-0.08, -0.01, 0.09, 0.42], "600 K": [-0.21, -0.09, 0.06, 0.41], "900 K": [-0.36, -0.18, 0.02, 0.4]}, "conductivity_mass_in_electron_masses": {"300 K": [0.58, 0.57, 0.58, 0.69], "600 K": [0.58, 0.58, 0.59, 0.71], "900 K": [0.6, 0.6, 0.61, 0.72]}, "seebeck_mass_in_electron_masses": {"300 K": [0.84, 0.83, 0.8, 0.79], "600 K": [0.81, 0.81, 0.8, 0.8], "900 K": [0.8, 0.8, 0.79, 0.79]}, "highest_power_factor_over_relaxation_time_1e10_W_per_m_K2_s": {"300 K": 5.4, "600 K": 14, "900 K": 25}, "doping_at_that_power_factor_per_cm3": {"300 K": 6e+19, "600 K": 1e+20, "900 K": 3e+20}, "seebeck_coefficient_at_that_power_factor_microvolt_per_K": {"300 K": -140, "600 K": -143, "900 K": -145}, "gap_of_these_bands_eV": 2.4}, "structure": {"cell": {"a": 4.647, "c": 9.357}, "sites": [["Mg", "4d", 0, 0.5, 0.25], ["Zn", "2a", 0, 0, 0], ["W", "2b", 0, 0, 0.5], ["N", "8i", 0.2319, 0.2319, 0.3842]], "relaxed_in": "r²SCAN", "starting_structure": "a calculated one from the Alexandria database"}, "ground_state": {"method": "r²SCAN", "program": "dft", "energy_above_hull_meV_per_atom": 32, "magnetic_order": "none"}, "notes_on_the_results": {"notes": ["The bands have a gap of 2.40 eV, against a gap of 2.41 eV without spin–orbit coupling.", "Within 0.3 eV of their bottom, the conduction bands have minima at the zone-boundary point k = (0, 0, 1) (one valley). Here k is in the reciprocal axes of the conventional cell. Valleys with a barrier of under 15 meV between them count as one."]}, "run_times": {"this_property": ["r²SCAN+SOC single point with band energies, 3 runs (8 atoms, 5×5×5 k-mesh): from 5 s (bands at 48 k-points) to 12 s (bands at 148 k-points) on 16 vCPUs (AMD EPYC), summing to 23 s.", "BoltzTraP2, band interpolation and Boltzmann transport (8 atoms, 14 bands, 194 irreducible k-points): 8 s on 4 vCPUs (AMD EPYC).", "BoltzTraP2, band interpolation and search for valleys (8 atoms, 14 bands, 194 irreducible k-points): 4 s on 4 vCPUs (AMD EPYC).", "Together these used 6.9 vCPU-minutes."]}}